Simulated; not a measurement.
{"formula": "CaTeF6", "space_group": "C2/m", "property": "effective masses", "method": {"name": "r²SCAN without spin–orbit coupling or phonons, as the bare bands' conductivity masses, averaged over each edge's carriers at 300 K", "program": "The DFT code and BoltzTraP2 26.3.1", "known_error": "In our tests against HSE06 with spin–orbit coupling, r²SCAN's mean masses were 8% off for the electrons of 12 semiconductors and 13% off for the holes of nine, which were mostly too light."}, "notes": ["A carrier's mass is the harmonic mean over directions.", "The distance to the next band is the least at one k-point, among the states within 0.1 eV of the edge.", "Spin–orbit coupling on its heavy atoms can change the masses markedly.", "Coordinates of k are in the reciprocal axes of the conventional cell.", "The remaining notes are on the crystal's structure and ground state.", "The gap of a halide in r²SCAN is typically 25 to 35% too narrow, by our tests.", "With spin–orbit coupling a gap in r²SCAN is usually too narrow, so it needn't be nearer the real one than the gap without."], "caution": "The crystal's structure or ground state is in some doubt; see the notes after the results.", "structure": {"cell": {"a": 10.388, "b": 6.126, "c": 5.994, "beta": 125.23}, "sites": [["Ca", "2a", 0, 0, 0], ["Te", "2d", 0, 0.5, 0.5], ["F", "4i", 0.2607, 0, 0.3346], ["F", "8j", 0.0369, 0.2603, 0.7763]], "relaxed_in": "r²SCAN", "starting_structure": "a calculated one from the Alexandria database"}, "values": {"electron_mass_mₑ": 1.6, "electron_masses_by_direction_mₑ": {"along b": 1.4, "at 3° from c": 1.6, "at 3° from the normal to the bc plane": 1.8}, "electron_density_of_states_mass_mₑ": 2.7, "effective_density_of_conduction_states_at_300_K_per_cm3": 1.1e+20, "conduction_bottom_at": "zone-boundary point k = (0, 0, 0.5)", "distance_to_the_next_conduction_band_eV": 0.29, "hole_mass_mₑ": 2.1, "hole_masses_by_direction_mₑ": {"along b": 1.9, "at 2° from c": 2.1, "at 2° from the normal to the bc plane": 2.3}, "hole_density_of_states_mass_mₑ": 4.0, "effective_density_of_valence_states_at_300_K_per_cm3": 2e+20, "valence_top_at": "zone-boundary point k = (0.5, 0.5, 0)", "distance_to_the_next_valence_band_eV": 2.68}, "ground_state": {"method": "r²SCAN", "program": "dft", "energy_above_hull_meV_per_atom": 104, "magnetic_order": "none"}, "notes_on_the_results": {"notes": ["The remaining notes are on the crystal's structure and ground state.", "The crystal's relaxation moved far from the starting structure."]}, "run_times": {"this_property": ["r²SCAN single point with band energies (8 atoms, 4×4×4 k-mesh, bands at 100 k-points): 12 s on 4 vCPUs (AMD EPYC).", "r²SCAN single point with band energies, 4 runs (8 atoms, 4×4×4 k-mesh): from 7 s (bands at 275 k-points) to 9 s (bands at 320 k-points) on 16 vCPUs (AMD EPYC), summing to 31 s.", "BoltzTraP2, band interpolation and Boltzmann transport (8 atoms, 4 bands, 612 irreducible k-points): 11 s on 4 vCPUs (AMD EPYC).", "Together these used 9.8 vCPU-minutes."]}}